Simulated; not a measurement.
{"formula": "C2H5BrN6PbS", "space_group": "P2_1/c", "property": "band gap", "method": {"name": "HSE06, without phonons or spin–orbit coupling, but for the values that name the coupling", "program": "dft", "known_error": "In our tests on ten halides of Tl or Pb, HSE06 without spin–orbit coupling missed the measured gap by 0.3 eV on average, either way."}, "notes": ["HSE06's band edges were sought on its k-mesh, at points where the ground state's bands lie at or near their edges, and where its own levels pointed to a narrower gap. So a place that symmetry doesn't fix is usually taken from those bands, and is only rough.", "The change that spin–orbit coupling makes to the gap is from HSE06 made self-consistent with it.", "HSE06's band edges weren't searched for again with the coupling, so its gap with that may really be narrower.", "In our tests on five halides of Tl or Pb, HSE06's gap with the coupling was 0.4 to 1.0 eV narrower than the measured one.", "Coordinates of k are in the reciprocal axes of the conventional cell."], "caution": "The crystal's structure or ground state is in some doubt; see the notes after the results.", "structure": {"cell": {"a": 9.822, "b": 11.415, "c": 7.498, "beta": 106.67}, "sites": [["Pb", "4e", 0.1541, 0.1618, 0.4294], ["C", "4e", 0.114, 0.7395, 0.9215], ["C", "4e", 0.2599, 0.6062, 0.8738], ["N", "4e", 0.0651, 0.6355, 0.9505], ["N", "4e", 0.1585, 0.5512, 0.9236], ["N", "4e", 0.2383, 0.7231, 0.8733], ["N", "4e", 0.3238, 0.6939, 0.3209], ["N", "4e", 0.3609, 0.0643, 0.2994], ["N", "4e", 0.3754, 0.5567, 0.8406], ["H", "4e", 0.2616, 0.6217, 0.277], ["H", "4e", 0.341, 0.0769, 0.159], ["H", "4e", 0.4028, 0.669, 0.4369], ["H", "4e", 0.4302, 0.6053, 0.7694], ["H", "4e", 0.4548, 0.1036, 0.3651], ["S", "4e", 0.0387, 0.6266, 0.4323], ["Br", "4e", 0.3576, 0.1221, 0.8323]], "relaxed_in": "r²SCAN+rVV10", "starting_structure": "a measured one from the Crystallography Open Database"}, "values": {"band_gap_eV": 4.05, "gap_type": "indirect, but nearly direct", "valence_top_at": "Γ", "conduction_bottom_at": "near k = (0.37, 0, −0.09)", "least_direct_gap_eV": 4.07, "least_direct_gap_at": "near k = (0.4, 0, −0.17)", "band_gap_with_spin_orbit_eV": 3.7, "least_direct_gap_with_spin_orbit_eV": 3.72}, "ground_state": {"method": "r²SCAN+rVV10", "program": "dft", "energy_above_hull_meV_per_atom": 262, "band_gap_eV": 3.42, "band_gap_with_spin_orbit_eV": 3.1, "magnetic_order": "none"}, "notes_on_the_results": {"notes": ["At their nearest, the two edges' k-points lie 0.24 Å⁻¹ apart.", "The remaining notes are on the crystal's structure and ground state.", "The ground state's band edges weren't searched for again with spin–orbit coupling, so its gap with that may be too wide."]}, "run_times": {"this_property": ["HSE06 single point with band energies, 2 runs (64 atoms, 6 k-points): 25 s (bands at 2 k-points) and 37 s (bands at 8 k-points) on 32 vCPUs (Intel Xeon).", "HSE06+SOC single point with band energies (64 atoms, 6 k-points, bands at 2 k-points): 2.9 min on 32 vCPUs (Intel Xeon).", "Together these used 2.1 vCPU-hours."]}}